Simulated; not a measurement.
{"property": "capture of carriers at a defect's level", "host": "4H-SiC", "formula": "SiC", "space_group": "P6_3mc", "defect": "Be on a site of Si next to Sc on a site of Si", "symbol": "Be_Si–Sc_Si", "level": "(+1/0)", "lies_on": "the quasi-cubic site of Si and the quasi-cubic site of Si", "series": ["Capture at the levels of Be_Si–Sc_Si in 4H-SiC", "Capture at the (+1/0) level of Be_Si in 4H-SiC, alone and with a neighbouring defect", "Capture at the (+1/0) level of Sc_Si in 4H-SiC, alone and with a neighbouring defect"], "method": "Every value is calculated by DFT, and not measured, in our plane-wave PAW DFT code. Each is under its method's name: the screened hybrid HSE06; DD-r²SCAN, which is r²SCAN with a share of 1/ε∞ = 0.151 of unscreened exact exchange; the middle-range hybrid HISS; or plain r²SCAN, whose gap is too narrow. The cell has 160 sites, on r²SCAN's lattice, with a shifted 2×2×2 k-mesh and smooth cutoffs centred on 390 eV (HSE06, DD-r²SCAN, HISS and r²SCAN). Each charge's start came from a search of many sites, shapes and spins in r²SCAN and HSE06, on an earlier build. HSE06 relaxed those starts. To find two states that a downhill path joins, one charge's structure is then given the other charge and relaxed. Each method relaxed both states at those spins, and followed each along the line through the minima, with closed shells kept unpolarised. Lower electronic states were searched for at both minima's structures, and not at the other points. The points take a looser SCF tolerance than the default, which moved a test's energy by under 0.2 meV. Where the carrier leaves its orbital on the defect, the difference of the two curves is extended as a straight line. Levels have Kumagai and Oba's correction (Phys. Rev. B 89, 195205), and count from that method's own band edges. The ions beyond the cell are added, as a second vibration that a point charge displaces, to the relaxation energies, Huang–Rhys factors, light, barriers and cross-sections. Cross-sections follow Alkauskas, Yan and Van de Walle (Phys. Rev. B 90, 075202), on each method's anharmonic curves. All take HSE06's electron–phonon coupling with the bands within 26 meV of the edge, uncorrected for the cell's charge, and a point charge's Sommerfeld factor at HSE06's harmonic mean mass. That analysis is by our own code. There is no spin–orbit coupling, dispersion term, vibrational entropy or narrowing of the gap by vibrations.", "lab_check": {"result": "This kind missed most of the marks that were set before it was compared with measurements. Only its levels passed. The figures are HSE06's, mostly for Si, Ge and GaN, and no gate oxide or silicon nitride was checked.", "levels": "Passed in HSE06 and DD-r²SCAN, and missed in the other two. 55 of 57 were found, and missed by 0.13 eV on average (10% of the gap), and by up to 0.67. DD-r²SCAN's missed by 0.13, HISS's by 0.18 and r²SCAN's by 0.28. Differences within a host missed by 0.14 eV, which is 90% of their mean size, though those over 0.2 eV had the right sign in 93% of pairs. The only three in oxides (Ga₂O₃ and ZnO) were all about 0.4 eV too shallow (34 to 71% of their depth). HSE06's gaps of GaN and AlN are 8% too narrow, and the other hybrids' 5 to 16% too wide. Oxides' gaps may be further off.", "relaxation_energies": "Missed. 20 were too large by 0.17 eV on average (53% of the measured mean), as an offset and not a factor, and the other hybrids' were larger still. In GaN about 0.07 eV of that comes from how the measured ones are defined. Changes within a host were good to 28%, and those over 0.1 eV had the right sign in 96% of pairs. Ten phonon energies were 37% too low, largely as they leave out the ions beyond the cell.", "light": "Missed. All 16 energies were too low, by 0.45 eV on average (17%; DD-r²SCAN's missed by 12% and HISS's by 11%) and by up to 1.3 in ZnO, though changes over 0.2 eV within a host all had the right sign. Ten widths in GaN were within 11% on average, but their order was unreliable.", "cross_sections": "Missed badly. 30 of 44 got a value. The 16 that release under three times their relaxation energy were off by a median factor of 10, and by up to 10⁵. The other 14 were off by a median factor of about 6,000, and by up to 10¹⁰ or more, nearly all too low, as were all 7 at attractive centres.", "barriers": "Missed. The cross-sections' own had a value for only 11, which missed by 0.02 eV on average, or as much as their size. Of the 16 classical barriers on the curves, 8 were under 0.1 eV, and the rest were 0.12 to 2.3 eV. So a high barrier or a small cross-section here doesn't show that the real capture is slow."}, "known_error": "A random sample, of 69 levels of 25 defects, was repeated in HSE06 in a cell about twice as large, at one k-point. In gaps over 2 eV the levels moved by 0.3% of the gap on average, the relaxation energies by 1.5% of their mean and the barriers by 5% of theirs. In narrower gaps those were 1.3%, 7% and 27%, the last mostly in a few cases. Cross-sections typically moved under twofold, but at worst by over 10⁵ (in Ge). By the later, fuller set of those repeats, about one in nine distances between the minima, and one in seven Huang–Rhys factors, moved by 10% or more. Searching 26 crossings in all coordinates changed their barriers by about 20% of their mean, and lowered 5 by over 0.1 eV. In a small cell, VASP's HSE06 repeated 172 sums of the two relaxation energies to 0.3% of their mean in the wider gaps, and to 0.5% in the narrower. In one more it ended in another electronic state, and was 55% higher. A barrier that rests on an extended curve is rough. Searching 61 defects again, with three times the random moves, found a lower state at 7 of their 183 stable charges (4%).", "definitions": "Q is the mass-weighted distance along the straight line from the higher charge's minimum (x = 0) to the lower's (x = 1). A charge's relaxation energy is its energy at the other's structure above its own minimum. Its phonon energy is from the cell's curvature along Q about that minimum, and its Huang–Rhys factor counts the phonons in its relaxation. A barrier on the curves is the least classical energy at which the two states meet, with the carrier at its band's edge. Tunnelling or a crossing off the line can make a real activation energy far lower, and a repulsive centre's field adds to it. Marcus's is (released − λ)²/4λ, for the mean relaxation energy λ, where the two are within twofold. A capture is inverted if it releases more than the final charge's relaxation energy. Light's energies are vertical ones, between the level and that band's edge. They're given where they lie in the gap and both charges keep the carrier on the defect, and don't show that it glows. A width is at half height, for a Gaussian. It takes one vibration along the line for all those in the cell, and so is narrower than they would give wherever soft and stiff ones both take part. A cross-section is for direct capture by many phonons alone, into one final structure, and is the coefficient over √(3kT/m), with the density-of-states mass. It leaves out capture through excited or hydrogen-like states, other vibrations, Auger capture and light, so a real one can be far larger. The carrier is taken to be in its band, though many oxides trap holes by themselves. A host's atom between the sites, with an empty site beside it, has sometimes just swung aside by about 1 Å, with its bonds whole. A small v is a vacancy.", "notes_with_values_in_HSE06_unless_they_name_another_method": ["Some of these results are doubtful; see the notes after them."], "band_gap_eV": {"HSE06": 3.14, "DD-r²SCAN": 3.5, "HISS": 3.68, "r²SCAN": 2.61}, "level_above_valence_band_eV": {"HSE06": 0.4, "DD-r²SCAN": 0.48, "HISS": 0.64, "r²SCAN": 0.02}, "distance_between_the_minima_u½Å": {"HSE06": 1.18, "DD-r²SCAN": 1.17, "HISS": 1.11, "r²SCAN": 1.2}, "longest_move_of_an_atom_Å": {"HSE06": 0.13, "DD-r²SCAN": 0.13, "HISS": 0.12, "r²SCAN": 0.14}, "part_of_each_relaxation_energy_from_ions_beyond_the_cell_eV": 0.09, "states": [{"charge": 1, "net_spin_μB": 0, "structure_in_HSE06": "One Be lies 0.41 Å from a 4-fold site of Si, with 4 C at 1.71 to 2.04 Å. One Sc lies 0.34 Å from a 4-fold site of Si, with 5 C at 2.12 to 2.90 Å. Those two atoms are 2.93 Å apart. Of the host's other atoms, these have drawn together: C–C from 3.08 to 1.40 Å. Of the host's other atoms, these have drawn apart: C–Si from 1.88 to 3.19 Å.", "relaxation_energy_eV": {"HSE06": 0.54, "DD-r²SCAN": 0.54, "HISS": 0.66, "r²SCAN": 0.37}, "phonon_energy_meV": {"HSE06": 56, "DD-r²SCAN": 57, "HISS": 65, "r²SCAN": 49}, "Huang_Rhys_factor": {"HSE06": 8.8, "DD-r²SCAN": 8.6, "HISS": 9.4, "r²SCAN": 6.5}}, {"charge": 0, "net_spin_μB": 1, "structure_in_HSE06": "One Be lies 0.34 Å from a 4-fold site of Si, with 4 C at 1.76 to 1.91 Å. One Sc lies 0.36 Å from a 4-fold site of Si, with 5 C at 2.12 to 2.91 Å. Those two atoms are 2.88 Å apart. Of the host's other atoms, these have drawn together: C–C from 3.08 to 1.50 Å. Of the host's other atoms, these have drawn apart: C–Si from 1.88 to 2.93 Å.", "relaxation_energy_eV": {"HSE06": 0.56, "DD-r²SCAN": 0.57, "HISS": 0.66, "r²SCAN": 0.47}, "phonon_energy_meV": {"HSE06": 52, "DD-r²SCAN": 53, "HISS": 62, "r²SCAN": 45}, "Huang_Rhys_factor": {"HSE06": 9.8, "DD-r²SCAN": 9.8, "HISS": 9.9, "r²SCAN": 9.4}}], "electron_capture": {"reaction": "Be_Si–Sc_Si(+1) + e⁻ → Be_Si–Sc_Si(0)", "centre": "attractive", "energy_released_eV": {"HSE06": 2.74, "DD-r²SCAN": 3.03, "HISS": 3.04, "r²SCAN": 2.59}, "barrier_rests_on_an_extended_curve_in": "HSE06, DD-r²SCAN, HISS and r²SCAN", "barrier_on_the_curves_eV": {"HSE06": "over 2.5", "DD-r²SCAN": "over 2.5", "HISS": "over 2.5", "r²SCAN": "over 2.5"}, "Marcus's_barrier_eV": {"HSE06": 2.18, "DD-r²SCAN": "over 2.5", "HISS": 2.16, "r²SCAN": "over 2.5"}, "emitted_light_eV": {"HSE06": 2.18, "DD-r²SCAN": 2.45, "HISS": 2.38, "r²SCAN": 2.11}, "its_width_at_0_K_eV": {"HSE06": 0.45, "DD-r²SCAN": 0.45, "HISS": 0.5, "r²SCAN": 0.41}, "doubts_on_the_cross_section": "In HSE06 the capture releases over three times its relaxation energy, where one vibration gives far too little, and other routes usually take over. An attractive centre often captures much faster through its hydrogen-like states.", "direct_multiphonon_cross_section_at_300_K_cm²": {"HSE06": "under 1e-24", "DD-r²SCAN": "under 1e-24", "HISS": "under 1e-24", "r²SCAN": "under 1e-24"}, "in_HSE06": {"coupling_eV_per_u½Å": 0.015, "coupling_taken_at": "Be_Si–Sc_Si(0)", "Sommerfeld_factor_at_300_K": 9.5}}, "hole_capture": {"reaction": "Be_Si–Sc_Si(0) + h⁺ → Be_Si–Sc_Si(+1)", "centre": "neutral", "energy_released_eV": {"HSE06": 0.4, "DD-r²SCAN": 0.48, "HISS": 0.64, "r²SCAN": 0.02}, "barrier_on_the_curves_eV": {"HSE06": 0.01, "DD-r²SCAN": 0.0, "HISS": 0.0}, "Marcus's_barrier_eV": {"HSE06": 0.01, "DD-r²SCAN": 0.0, "HISS": 0.0, "r²SCAN": 0.1}, "absorbed_light_that_frees_the_carrier_eV": {"HSE06": 0.96, "DD-r²SCAN": 1.05, "HISS": 1.3, "r²SCAN": 0.49}, "direct_multiphonon_cross_section_at_300_K_cm²": {"HSE06": 3.4e-15, "DD-r²SCAN": 4.5e-15, "HISS": 3.9e-15, "r²SCAN": 8.6e-17}, "its_range_among_the_hybrids_in_decades": 0.1, "in_HSE06": {"coupling_eV_per_u½Å": 0.032, "coupling_taken_at": "Be_Si–Sc_Si(+1)", "Sommerfeld_factor_at_300_K": 1.0, "coefficient_at_300_K_cm³_per_s": 3.1e-08, "cross_section_cm²": {"150 K": 5.2e-15, "450 K": 2.5e-15}, "its_activation_energy_near_300_K_eV": -0.02}}, "agreement_between_methods": {"the_level_lies": {"in the gap's lower half": "HSE06, DD-r²SCAN, HISS and r²SCAN"}, "the_lower_barrier_on_the_curves_is": {"the hole's": "HSE06, DD-r²SCAN, HISS and r²SCAN"}, "the_electron's_capture_is": {"inverted": "HSE06, DD-r²SCAN, HISS and r²SCAN"}, "the_hole's_capture_is": {"not inverted": "HSE06, DD-r²SCAN, HISS and r²SCAN"}, "range_of_λ_among_the_hybrids_as_percent_of_its_mean": 18}, "atoms_in_HSE06": {"orbital_that_takes_the_carrier": "By Löwdin's projections at x = 0.5 and one k-point, which can make like atoms differ, it has 25% on C3 (mostly p), 23% on C4 (mostly p), 7% on Si1 (mostly p) and 5% on Be1 (mostly p), and 6% on the half of the atoms that is furthest from the defect.", "bonds_and_near_distances_that_change_most_Å_from_+1_to_0": ["C4–Be1 2.038 → 1.894", "C3–Be1 2.037 → 1.911", "C4–C3 1.399 → 1.503", "C4–Sc1 2.473 → 2.399", "C1–Be1 1.715 → 1.760", "C2–Be1 1.723 → 1.764"], "columns": "atom | place at x = 0, in Å from the defect's middle | move to x = 1, in Å | moments at x = 0 and 1, in μB | Bader charges likewise", "nearest_atoms": ["Be1 | 0.52 1.35 0.20 | 0.06 -0.03 -0.04 | 0.00 0.08 | 1.66 1.64", "Sc1 | -0.52 -1.35 -0.20 | 0.00 0.04 0.01 | 0.00 0.04 | 1.80 1.81", "C1 | -0.80 2.04 -0.66 | -0.01 0.01 0.00 | 0.00 0.01 | -2.91 -2.90", "C2 | 0.77 1.15 1.89 | -0.01 0.00 0.02 | 0.00 0.02 | -2.91 -2.91", "C3 | 2.21 1.12 -0.91 | -0.02 0.12 0.06 | 0.00 0.22 | -1.45 -1.72", "C4 | 1.49 -0.08 -0.88 | -0.07 0.03 0.06 | 0.00 0.20 | -1.56 -1.80", "C5 | -2.42 -0.56 -0.69 | -0.01 0.01 0.00 | 0.00 0.00 | -2.72 -2.73", "C6 | -0.75 -3.42 -0.68 | 0.01 0.01 0.00 | 0.00 0.01 | -2.71 -2.74", "C7 | -0.73 -1.51 1.96 | 0.00 0.00 0.01 | 0.00 0.00 | -2.73 -2.74", "Si1 | 2.31 4.13 0.12 | -0.03 -0.12 -0.03 | 0.00 0.05 | 2.71 2.65"]}, "curves_in_HSE06": {"columns": "x | Q in u½Å | the cell's energy in eV above its own minimum, of Be_Si–Sc_Si(+1) | of Be_Si–Sc_Si(0). Brackets mark a point that the curve leaves out, as one charge's electrons are changing their state there or before it, and a dash one that wasn't obtained.", "points": ["-2.04 | -2.40 | 2.622 | –", "-1.53 | -1.81 | 1.418 | (3.060)", "-1.04 | -1.22 | 0.618 | 2.000", "-0.53 | -0.63 | 0.155 | 1.129", "0.00 | 0.00 | 0.000 | 0.476", "0.25 | 0.29 | 0.031 | 0.266", "0.50 | 0.59 | 0.122 | 0.117", "0.75 | 0.88 | 0.264 | 0.029", "1.00 | 1.18 | 0.448 | 0.000", "1.55 | 1.82 | (0.920) | 0.132", "2.18 | 2.57 | (1.188) | (0.520)", "4.42 | 5.21 | – | (3.439)"]}, "host_crystal": {"primitive_cell_Å": ["3.0779 0.0000 0.0000", "-1.5390 2.6655 0.0000", "0.0000 0.0000 10.0772"], "supercell_matrix": [[0, 4, 0], [2, -1, -1], [-5, -2, 0]], "nearest_image_Å": 12.3, "means_over_directions_in_r²SCAN": {"optical_permittivity": 6.64, "static_permittivity": 10.0, "mean_longitudinal_optical_phonon_meV": 121}, "masses_of_one_band_and_valley_in_HSE06": {"electron": {"density_of_states": 0.35, "harmonic_mean": 0.34}, "hole": {"density_of_states": 1.6, "harmonic_mean": 0.68}}}, "notes_on_the_results": {"notes_with_values_in_HSE06_unless_they_name_another_method": ["The search for starts, in HSE06 or r²SCAN, met a state well under its own lowest Be_Si–Sc_Si(+1), at this charge or another, in which the host had rearranged further or another defect had formed. That state wasn't taken as a start."]}, "run_times": ["HSE06 relaxation and search for lower electronic states in our DFT code, 3 runs (160 atoms): 22 to 30 s each on one H100.", "HSE06 in our DFT code: both charges' relaxations, the points of both curves, and the searches for lower electronic states (160 atoms): 167 s on one H100.", "HSE06 relaxation of the perfect supercell, and band edges in the primitive cell, in our DFT code (160 atoms): 12 s on one H200.", "HSE06 electron–phonon couplings with the band edges in our DFT code (160 atoms): 124 s on one H100.", "DD-r²SCAN in our DFT code: both charges' relaxations, the points of both curves, and the searches for lower electronic states (160 atoms): 207 s on one H100.", "DD-r²SCAN relaxation of the perfect supercell, and band edges in the primitive cell, in our DFT code (160 atoms): 15 s on one H100.", "HISS in our DFT code: both charges' relaxations, the points of both curves, and the searches for lower electronic states (160 atoms): 257 s on one H100.", "HISS relaxation of the perfect supercell, and band edges in the primitive cell, in our DFT code (160 atoms): 33 s on one H200.", "r²SCAN in our DFT code: both charges' relaxations, the points of both curves, and the searches for lower electronic states (160 atoms): 1,121 s on 32 vCPUs (AMD EPYC 9755).", "r²SCAN relaxation of the perfect supercell, and band edges in the primitive cell, in our DFT code (160 atoms): 17 s on 32 vCPUs (AMD EPYC)."]}